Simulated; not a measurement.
{"formula": "Co5Ni4Pt", "space_group": "P1", "property": "Bader charges", "method": {"name": "r²SCAN, with Bader's analysis of the density", "program": "our DFT code", "known_error": "In our tests on over 100 crystals, our DFT code's and VASP's mean charges of an element differed by 0.01 e in the median, and by about 0.3 e at most, in perchlorates, where our DFT code's match a calculation with all the electrons."}, "notes": ["Sites are numbered by element in the order of the structure's list, and are given only where an element's atoms differ by 0.05 e or more.", "A Bader charge is not an oxidation state: in a salt it's usually smaller, and in an alloy it also counts how the atoms share the space.", "Our own script averages the atoms' charges, and gives any maximum of the density on a bond between two like atoms of a non-metal or metalloid to those atoms.", "Electrons between the atoms, as in an electride, count as an atom's unless the density has a maximum there.", "The values leave out spin–orbit coupling.", "The remaining notes are on the crystal's structure and ground state.", "r²SCAN puts the magnetic metals Cr, Fe and Co too low in energy beside many of their compounds, so one that has been made can seem unstable, most of all where that element is among its competing phases.", "r²SCAN can give a metal moments that are too large, or that the real one lacks, and can choose the wrong order."], "values": {"mean_charges_e": {"Co": 0.19, "Ni": -0.03, "Pt": -0.82}, "charges_of_unlike_sites_e": {"Co1": 0.21, "Co2": 0.21, "Co3": 0.15, "Co4": 0.22, "Co5": 0.16, "Ni1": -0.12, "Ni2": 0.02, "Ni3": -0.05, "Ni4": 0.02}, "mean_basin_volumes_Å3": {"Co": 10.5, "Ni": 10.7, "Pt": 16.6}}, "structure": {"cell": {"a": 4.341, "b": 4.353, "c": 6.636, "alpha": 103.17, "beta": 108.72, "gamma": 99.33}, "sites": [["Co", "1a", 0, 0, 0], ["Co", "1a", 0.0116, 0.511, 0.5222], ["Co", "1a", 0.415, 0.7086, 0.9049], ["Co", "1a", 0.6035, 0.2931, 0.1016], ["Co", "1a", 0.8014, 0.4031, 0.8044], ["Ni", "1a", 0.2091, 0.1067, 0.7094], ["Ni", "1a", 0.416, 0.2169, 0.4181], ["Ni", "1a", 0.6166, 0.8126, 0.616], ["Ni", "1a", 0.8159, 0.9244, 0.3159], ["Pt", "1a", 0.2098, 0.6075, 0.211]], "relaxed_in": "r²SCAN", "starting_structure": "a calculated one from the Alexandria database"}, "ground_state": {"method": "r²SCAN", "program": "our DFT code", "energy_above_hull_meV_per_atom": 45, "magnetic_order": "ferromagnetic"}, "run_times": {"this_property": ["Our DFT code, r²SCAN single point with Bader charges (10 atoms, 960 k-points, spin-polarised): 6.3 min on 16 vCPUs (AMD EPYC)."]}}